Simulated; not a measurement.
{"formula": "Nb2Pd9Au", "space_group": "P4/mmm", "property": "orbital make-up of the electronic states", "method": {"name": "r²SCAN, with Löwdin's projections of the states", "program": "our DFT code", "known_error": "In our tests on 61 crystals, our DFT code and VASP agreed within 0.05 eV on a centre and 1 point on a share nine times in ten, but another choice of orbitals often changes a share by 10 to 60% of itself, and typically moves a centre by 0.1 eV, or by 0.3 for an early metal's d and 0.7 for a metal's p."}, "notes": ["Our DFT code projects the states on free atoms' orbitals, made orthogonal by Löwdin's method, and our own script averages over energy, so counts and shares are approximate.", "A shell's centre is the mean energy of the middle 80% of its filled states, over all its element's atoms, and its marks are the means around their 10% and 90% points. Its count includes its share of the bonds, so a formally empty shell has one too.", "Energies are from the Fermi level, and states are counted down to −12 eV, or −17 for Nb 4d. A shell may have gaps between its marks, so its centre is a mean and needn't be a level. Weight in a distant band can pull a mark far out, and the centre too.", "Densities of states are of both spins, and are converged to about 5%, except beside narrow peaks and in dips. Those at the Fermi level are averaged over about 0.1 eV, so beside a steep edge they take in its tail.", "The rest of the states lies in shells that aren't named, such as most elements' outer s, or in no orbital, as between the atoms. Most metals' empty p shells aren't projected on, so their neighbours' counts and shares take in part of that weight.", "These states are calculated without spin–orbit coupling, which would split Au 5d."], "values": {"filled_shells": {"Nb 4d": {"electrons_per_atom": 3.9, "centre_eV": -3.52, "lower_mark_eV": -5.7, "upper_mark_eV": -0.8}, "Pd 4d": {"electrons_per_atom": 9.2, "centre_eV": -3.35, "lower_mark_eV": -5.4, "upper_mark_eV": -1.3}, "Au 5d": {"electrons_per_atom": 9.7, "centre_eV": -4.0, "lower_mark_eV": -5.5, "upper_mark_eV": -1.6}}, "states_at_the_fermi_level_per_eV_per_atom": 0.26, "mean_states_per_eV_per_atom_in_ranges_from_the_fermi_level": {"−1.5 to 0 eV": 0.79, "−0.3 to 0 eV": 0.31, "0 to 0.3 eV": 0.25, "0 to 1.5 eV": 0.84}, "shares_at_the_fermi_level_percent": {"Pd 4d": 38, "Nb 4d": 32, "Au 5d": 7, "the rest": 22}, "states_at_the_fermi_level_per_eV_per_atom_of_its_element": {"Nb 4d": 0.51, "Pd 4d": 0.13, "Au 5d": 0.22}}, "structure": {"cell": {"a": 3.946, "c": 11.866}, "sites": [["Nb", "2g", 0, 0, 0.3262], ["Pd", "1c", 0.5, 0.5, 0], ["Pd", "2e", 0, 0.5, 0.5], ["Pd", "2h", 0.5, 0.5, 0.3388], ["Pd", "4i", 0, 0.5, 0.1754], ["Au", "1a", 0, 0, 0]], "relaxed_in": "r²SCAN", "starting_structure": "a calculated one from the Alexandria database"}, "ground_state": {"method": "r²SCAN", "program": "our DFT code", "energy_above_hull_meV_per_atom": 6, "magnetic_order": "none"}, "notes_on_the_results": {"notes": ["Within 1.5 eV of the Fermi level the density of states, per eV and atom and averaged over about 0.1 eV, is highest (1.47) at +0.65 eV. It stays above half of that from +0.43 to +1.18 eV. Within 1.5 eV of the Fermi level it is lowest (0.25) at +0.05 eV."]}, "run_times": {"this_property": ["Our DFT code, r²SCAN single point with density of states (12 atoms, 243 k-points, 1,734-point k-mesh for the density of states): 21 s on 16 vCPUs (AMD EPYC)."]}}